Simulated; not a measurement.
{"formula": "Sr2TiO3F2", "space_group": "P4/nmm", "property": "point defect", "of": {"defect": "N on O's site", "site": ["O", "4f", 0.75, 0.25, 0.2948]}, "method": {"name": "DD-RSH-CAM supercell at one k-point, with the atoms held where r²SCAN left them after a search in PBEsol, and corrected for its size", "program": "VASP 6.6.1, with our DFT code for the band gap and the permittivities, and pydefect 0.10.1 for the correction", "known_error": "Four deep acceptors' levels were 0.4 to 1.2 eV deeper than measured."}, "notes": ["Charges from +1 to −1 were calculated, in a supercell of 128 atoms whose images lie 10.7 Å apart. There, at one mean-value k-point, away from Γ, VASP relaxed nine defect structures with PBEsol, and then, with r²SCAN, the best at each charge that the defect held. A relaxation stops, often at its first step in the second functional, once it is predicted to gain under 4 meV more in the first or 8 meV in the second, and that gain is counted. One that runs out of steps may have up to 50 meV left. The size correction (after Kumagai and Oba) uses a static permittivity of 10 to 22 by axis. Of two sites it is on the one that is lowest at a charge of −1, by 0.05 eV in PBEsol. Its other charges were started only there, and on another site its levels may differ.", "VASP then ran DD-RSH-CAM on three of the defect's structures and on the perfect cell, with the atoms held. Those are the states that were stable in r²SCAN or might become so, and the hybrid hasn't tested any other charge. The valence-band top is the perfect cell's highest level, moved by r²SCAN's step from its k-point to the true top, and the gap of 6.1 eV is DD-RSH-CAM's by our DFT code. DD-RSH-CAM's share of exact exchange falls from 100% at short range to 29% at long range, which is the inverse of the crystal's electronic permittivity, and is half way between at 0.3 Å. Where a band edge is made of d levels whose shell isn't full, DD-RSH-CAM's gap can be far too wide: by 1 to 3 eV in the monoxides from MnO to NiO (Liu et al., 2020, J. Phys.: Condens. Matter 32, 015502). In our tests it is 0.7 eV too wide in TiO₂, whose shell is empty, and in LiCoO₂, whose cobalt has no moment, it is 6.5 eV where HSE06 gives 4.2.", "Only the nearest neighbours are listed, so longer bonds may be left out.", "The remaining notes are on the crystal's structure and ground state.", "The gap in r²SCAN is typically 20 to 30% too narrow, by our tests."], "caution": "Some of these results are doubtful; see the notes after them.", "structure": {"origin_choice": 2, "cell": {"a": 3.778, "c": 15.694}, "sites": [["Sr", "2c", 0.25, 0.25, 0.0967], ["Sr", "2c", 0.25, 0.25, 0.3966], ["Ti", "2c", 0.25, 0.25, 0.7372], ["O", "2c", 0.25, 0.25, 0.8484], ["O", "4f", 0.75, 0.25, 0.2948], ["F", "2a", 0.75, 0.25, 0], ["F", "2c", 0.25, 0.25, 0.5566]], "relaxed_in": "r²SCAN", "starting_structure": "a calculated one from the Materials Cloud three-dimensional crystals database, as copied in the data set Massive Atomic Diversity"}, "values": {"host_band_gap_eV": 6.15, "stable_charges": null, "transition_levels": [{"charges": "+1/0", "above_valence_band_eV": null, "below_conduction_band_eV": null}, {"charges": "0/-1", "above_valence_band_eV": 3.39, "below_conduction_band_eV": 2.76}]}, "ground_state": {"method": "r²SCAN", "program": "our DFT code", "energy_above_hull_meV_per_atom": 75, "magnetic_order": "none"}, "notes_on_the_results": {"notes": ["The study in r²SCAN has these doubts. At a charge of +1, but for the move of the valence-band top to HSE06's, holes are bound hardly more deeply than in the perfect crystal, if at all, and may lie on the host. So that charge isn't counted. Whether a charge more positive than 0 is stable isn't known, since that turns on an energy that this method can't give. The hybrid ran only on its structures, so a level beside a charge of +1 isn't settled here either.", "As the Fermi level rises through the gap, the defect's charge seems to go from +1 to 0, then −1. (+1/0) isn't settled, and came out 0.95 eV above the valence-band top and 5.20 eV below the conduction-band bottom. (0/−1) lies 3.39 eV above the valence-band top and 2.76 eV below the conduction-band bottom.", "Counting from the valence-band top, the study from r²SCAN's energies, in HSE06's gap of 4.0 eV, has (+1/0) at 0.31 eV; (0/−1) at 1.84 eV. That puts (+1/0) 3.65 eV and (0/−1) 2.12 eV below HSE06's conduction-band bottom. Not all of that study's levels are settled.", "At a charge of −1, it has 2 Ti at 1.89 Å and 2 Sr at 2.52 Å, where O had 2 Ti at 1.95 Å and 2 Sr at 2.47 Å. At a charge of 0, with one unpaired electron and 66% of the atoms' spin on one N, it has 2 Ti at 2.00 Å and 2 Sr at 2.59 Å, where O had 2 Ti at 1.95 Å and 2 Sr at 2.47 Å. At a charge of +1, it has 2 Ti at 2.02 Å and 2 Sr at 2.67 Å, where O had 2 Ti at 1.95 Å and 2 Sr at 2.47 Å.", "At a charge of +1, DD-RSH-CAM leaves a force of 1.6 eV/Å, net of any in the perfect cell, on an atom, so that state might gain up to some tenths of an eV by relaxing."]}, "run_times": {"this_property": ["Our DFT code, r²SCAN DFPT permittivity and Born charges with their ground state (16 atoms, 36 k-points, further k-points of its own for the field's response): 13 s on 16 vCPUs (AMD EPYC).", "Our DFT code, RPA@r²SCAN dielectric matrix at one q-point with its ground state (16 atoms, 4 k-points, 934 empty bands, 150 eV screening cutoff): 29 s on 16 vCPUs (Intel Xeon).", "Our DFT code, DD-RSH-CAM single point (16 atoms, 36 k-points): 53 s on 16 vCPUs (Intel Xeon).", "Our DFT code, DD-RSH-CAM's screened stand-in single point with band energies (16 atoms, 36 k-points, bands at 2 k-points): 83 s on 16 vCPUs (Intel Xeon).", "Our DFT code, r²SCAN single point (16 atoms, 36 k-points): 7 s on 4 vCPUs (AMD EPYC).", "Our DFT code, HSE06 single point with band energies (16 atoms, 36 k-points, bands at 2 k-points): 45 s on 16 vCPUs (AMD EPYC).", "Our DFT code, r²SCAN single point with band energies (16 atoms, 98 k-points, bands at 4 k-points): 12 s on 4 vCPUs (AMD EPYC).", "Our DFT code, r²SCAN DFPT Γ-point phonons, permittivity and Born charges with their ground state (16 atoms, 36 k-points, further k-points of its own for the field's response): 26 s on 16 vCPUs (AMD EPYC).", "pydefect, finite-size charge corrections, 11 runs: 2 to 4 s each on 4 vCPUs, summing to 30 s.", "Its runs, timed or not, include those on the perfect crystal, and the semilocal search for the defect's structures."]}}